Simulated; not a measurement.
{"formula": "Zn4MnTe4Se", "space_group": "I-4", "property": "electronic permittivity and Born charges", "method": {"name": "HSE06 perturbation theory, with the ions held, on the structure from r²SCAN+rVV10, in its magnetic order", "program": "dft", "known_error": "In our tests of HSE06 on 15 magnetic insulators, beside four in which it gave no value or didn't finish, the electronic permittivity was typically 6% from the measured one, and no crystal's mean error was much over 10%, except in two compounds of Eu, whose values were 20 and 51% too high."}, "notes": ["The indices and the reflectance, at normal incidence, hold well below the gap and above the vibrations, and the polarisability is by Clausius and Mossotti's relation. A single permittivity is a mean over directions, and the single index and the reflectance follow from the mean electronic permittivity. The principal indices are listed lowest first, and the birefringence is their spread.", "Tensors have x along a and y in the plane of a and b, and a Born tensor is that of the atom at its site's listed position, with a row for each direction of the field.", "The structure's stability wasn't tested in HSE06.", "The values leave out spin–orbit coupling.", "The remaining notes are on the crystal's structure and ground state.", "Without a U, the gap in r²SCAN+rVV10 of a compound with moments on an open d shell can be several times too narrow.", "With spin–orbit coupling a gap in r²SCAN+rVV10 is usually too narrow, so it needn't be nearer the real one than the gap without.", "r²SCAN+rVV10 can choose the wrong magnetic order, or give one to a crystal that really has none."], "caution": "Some of these results are doubtful; see the notes after them.", "values": {"electronic_permittivity": 6.89, "refractive_index": 2.63, "principal_refractive_indices": [2.625, 2.626, 2.626], "birefringence": 0.001, "reflectance_below_the_gap": 0.201, "electronic_polarisability_Å3_per_formula_unit": 43.4, "electronic_permittivity_tensor": [[6.9, 0, 0], [0, 6.9, 0], [0, 0, 6.89]], "born_charges_e": [{"site": "Zn", "mean": 2.06, "tensor": [[2.08, -0.03, -0.01], [-0.06, 2.03, -0.01], [0.03, -0.03, 2.06]]}, {"site": "Mn", "mean": 1.73, "tensor": [[1.72, -0.01, 0], [0.01, 1.72, 0], [0, 0, 1.75]]}, {"site": "Te", "mean": -1.91, "tensor": [[-1.85, -0.03, -0.05], [-0.02, -1.95, 0], [0.07, 0.04, -1.92]]}, {"site": "Se", "mean": -2.34, "tensor": [[-2.35, -0.04, 0], [0.04, -2.35, 0], [0, 0, -2.31]]}]}, "structure": {"cell": {"a": 9.534, "c": 6.04}, "sites": [["Zn", "8g", 0.0953, 0.3108, 0.4849], ["Mn", "2a", 0, 0, 0], ["Te", "8g", 0.1028, 0.7927, 0.7426], ["Se", "2c", 0, 0.5, 0.25]], "relaxed_in": "r²SCAN+rVV10", "starting_structure": "a calculated one, made by putting other elements into a structure from the Materials Project or the Crystallography Open Database and relaxing it with the learned potential PET-OMat"}, "ground_state": {"method": "r²SCAN+rVV10", "program": "dft", "energy_above_hull_meV_per_atom": 38, "magnetic_order": "antiferromagnetic"}, "notes_on_the_results": {"notes": ["Those differ slightly, which adds to the error of any difference between the runs, and can by itself fail a check.", "The field's first k-mesh was too coarse, so HSE06's response is from a finer one.", "The remaining notes are on the crystal's structure and ground state.", "The ground state's band edges weren't searched for again with spin–orbit coupling, so its gap with that may be too wide."]}, "run_times": {"this_property": ["HSE06 single point (20 atoms, 8 k-points, spin-polarised): 35 s on 16 vCPUs (AMD EPYC).", "HSE06 DFPT permittivity and Born charges with their ground state (20 atoms, 8 k-points, spin-polarised): 16 min on 32 vCPUs (AMD EPYC).", "PBEsol+U single point (20 atoms, 16 k-points, spin-polarised): 22 s on 4 vCPUs (AMD EPYC).", "PBEsol+U single point (20 atoms, 72 k-points, spin-polarised): 13 s on 16 vCPUs (Intel Xeon).", "PBEsol+U single point with band energies, 2 runs (20 atoms, 72 k-points, spin-polarised): 12 s (bands at 3 k-points) and 25 s (bands at 38 k-points) on 16 vCPUs (AMD EPYC).", "PBEsol+U DFPT permittivity and Born charges with their ground state (20 atoms, 8 k-points, spin-polarised): 4.5 min on 16 vCPUs (Intel Xeon).", "PBEsol+U DFPT permittivity and Born charges with their ground state (20 atoms, 54 k-points, 128-point k-mesh for the density and further k-points of its own for the field's response, spin-polarised): 3.3 min on 32 vCPUs (Intel Xeon).", "HSE06 DFPT permittivity and Born charges with their ground state (20 atoms, 45 k-points, further k-points of its own for the field's response, spin-polarised): 49 min on 32 vCPUs (Intel Xeon).", "Together these used 38 vCPU-hours."]}}